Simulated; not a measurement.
{"formula": "Cs4SbBr", "space_group": "C2/c", "property": "relaxed structure and formation energy", "method": {"name": "r²SCAN+rVV10", "program": "dft"}, "notes": ["The values with spin–orbit coupling rest on a further run, with no atom moved. All the others leave it out.", "The hull is built from a list of measured and predicted phases of these elements, in the same method. Most of those were relaxed by a learned potential and then loosely by DFT, which in a few left the potential's cell as it was.", "A label such as Cs1 counts that element's sites, in the structure's order.", "The formation energy is relative to bcc Cs, rhombohedral Sb and solid Br₂.", "Our list of phases has no other structure of this formula, so none was compared."], "caution": "Some of these results are doubtful; see the notes after them.", "structure": {"cell": {"a": 10.867, "b": 16.473, "c": 7.6, "beta": 115.39}, "sites": [["Cs", "8f", 0.1214, 0.1742, 0.0821], ["Cs", "8f", 0.1943, 0.4366, 0.3082], ["Sb", "4e", 0, 0.6381, 0.25], ["Br", "4e", 0, -0.0035, 0.25]], "relaxed_in": "r²SCAN+rVV10", "before_relaxation": {"source": "a calculated one from the Alexandria database", "space_group": "C2/c", "cell": {"a": 11.796, "b": 16.76, "c": 8.749, "beta": 123.65}, "sites": [["Cs", "8f", 0.123, 0.1753, 0.0657], ["Cs", "8f", 0.1948, 0.4489, 0.2492], ["Sb", "4e", 0, 0.6372, 0.25], ["Br", "4e", 0, 0.0149, 0.25]]}}, "values": {"formation_energy_eV_per_atom": -1.007, "energy_above_hull_meV_per_atom": 66, "cohesive_energy_eV_per_atom": 2.24, "band_gap_eV": 0.5, "gap_is_direct": false, "least_direct_gap_eV": 0.64, "density_g_per_cm3": 3.96, "volume_Å3_per_atom": 51.21, "magnetic_order": "none", "formation_energy_with_spin_orbit_eV_per_atom": -1.008, "band_gap_with_spin_orbit_eV": 0.46, "least_direct_gap_with_spin_orbit_eV": 0.56, "dimensions_of_bonding": 3, "is_polar": false, "nearest_neighbours_Å": {"Cs–Br": 3.63, "Cs–Sb": 3.8}, "neighbours": {"Cs1": "2 Br at 3.63 and 3.66 Å and 2 Sb at 3.80 and 3.85 Å [CsBr₂Sb₂, with angles of 63 to 143°]", "Cs2": "2 Br at 3.67 and 3.74 Å, 2 Sb at 3.86 and 4.04 Å and 1 Cs at 3.93 Å [1 more Sb at 4.83 Å]", "Sb": "8 Cs at 3.80 to 4.04 Å [2 more Cs at 4.83 Å]", "Br": "8 Cs at 3.63 to 3.74 Å [BrCs₈ square antiprism]"}, "lowest_mixture_of_other_formulas": [{"formula": "Cs3Sb", "space_group": "Pmmn", "share_of_atoms": 0.667, "formation_energy_eV_per_atom": -0.578, "structure_is_from": "our own calculations"}, {"formula": "CsBr", "space_group": "Pm-3m", "share_of_atoms": 0.333, "formation_energy_eV_per_atom": -2.06, "structure_is_from": "the Materials Project"}], "energy_above_that_mixture_meV_per_atom": 66}, "notes_on_the_results": {"notes": ["DFT reaches this structure both by itself and after a learned potential has taken the relaxation's first steps. No distortion of lower symmetry was looked for, except any that an order of spins or orbitals brings, so the crystal may be unstable against one.", "With a gap as narrow as this crystal's, r²SCAN+rVV10 can put the wrong valley lowest, as it does in Ge.", "The crystal's relaxation moved far from the starting structure.", "No moments survive from a start with parallel spins.", "The band gap is indirect, from a point near k = (0.22, 0, 0.28) to Γ. The least direct gap lies at Γ. Here k is in the reciprocal axes of the conventional cell.", "In r²SCAN+rVV10, a gap as narrow as this crystal's is often half the real one, or less."], "on_the_method": {"known_error": "On compounds with a large volume per atom in our tests, it missed measured formation enthalpies by 0.06 eV per atom and volumes by 1.7% on average. Its competing phases and elements may have used any of our builds. Put on one zero, their energies agreed within 0.13 meV per atom in nine of ten, but about one magnetic run in fifty ended in another state."}}, "run_times": {"relaxation_and_ground_state": ["The learned potential PET-MAD, first guess at the structure, which DFT may not use (12 atoms): 11 s on 4 vCPUs (Intel Xeon).", "r²SCAN+rVV10 single point, 3 runs (12 atoms): from 21 s (24 k-points) to 48 s (16 k-points, spin-polarised) on 4 vCPUs (Intel Xeon), summing to 1.9 min.", "r²SCAN+rVV10 relaxation, 6 runs (12 atoms): from 4 s (3×3×3 k-mesh, 2 steps) to 41 s (36 k-points, 8 steps) on 16 vCPUs, summing to 1.7 min.", "r²SCAN+rVV10 single point with band energies, 2 runs (12 atoms, 45 k-points): 5 s (bands at 23 k-points) and 8 s (bands at 65 k-points) on 16 vCPUs (AMD EPYC).", "r²SCAN+rVV10+SOC single point with band energies (12 atoms, 24 k-points, bands at 12 k-points): 28 s on 16 vCPUs (Intel Xeon).", "Together these used 47 vCPU-minutes."]}}